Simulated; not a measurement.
{"formula": "C4H4ClNOS", "space_group": "P2_1/c", "property": "Bader charges", "method": {"name": "r²SCAN+rVV10, with Bader's analysis of the density", "program": "our DFT code", "known_error": "In our tests on over 100 crystals, our DFT code's and VASP's mean charges of an element differed by 0.01 e in the median, and by about 0.3 e at most, in perchlorates, where our DFT code's match a calculation with all the electrons."}, "notes": ["Sites are numbered by element in the order of the structure's list, and are given only where an element's atoms differ by 0.05 e or more.", "A Bader charge is not an oxidation state: in a salt it's usually smaller, and in an alloy it also counts how the atoms share the space.", "Our own script averages the atoms' charges, and gives any maximum of the density on a bond between two like atoms of a non-metal or metalloid to those atoms.", "The remaining notes are on the crystal's structure and ground state.", "In a crystal of molecules, the gap in r²SCAN+rVV10 was typically 35 to 45% narrower than by G₀W₀ in our tests."], "values": {"mean_charges_e": {"C": 0.4, "H": 0.1, "O": -1.25, "N": -1.32, "S": 0.7, "Cl": -0.14}, "charges_of_unlike_sites_e": {"C1": 1.4, "C2": 0.04, "C3": -0.15, "C4": 0.29, "H1": 0.17, "H2": 0.08, "H3": 0.07, "H4": 0.09}, "mean_basin_volumes_Å3": {"C": 8.9, "H": 5.6, "O": 16.5, "N": 11.0, "S": 22.9, "Cl": 29.8}}, "structure": {"cell": {"a": 7.984, "b": 13.686, "c": 5.65, "beta": 108.02}, "sites": [["C", "4e", 0.0863, 0.0997, 0.3193], ["C", "4e", 0.0976, 0.5731, 0.2798], ["C", "4e", 0.1915, 0.6034, 0.1314], ["C", "4e", 0.2865, 0.1728, 0.7137], ["H", "4e", 0.1494, 0.5319, 0.4507], ["H", "4e", 0.2992, 0.138, 0.8919], ["H", "4e", 0.3069, 0.2514, 0.7383], ["H", "4e", 0.3827, 0.142, 0.6339], ["O", "4e", 0.2077, 0.0821, 0.2327], ["N", "4e", 0.1134, 0.1517, 0.5394], ["S", "4e", 0.0681, 0.6644, 0.8695], ["Cl", "4e", 0.4111, 0.5899, 0.1767]], "relaxed_in": "r²SCAN+rVV10", "starting_structure": "a measured one from the Crystallography Open Database"}, "ground_state": {"method": "r²SCAN+rVV10", "program": "our DFT code", "energy_above_hull_meV_per_atom": 354, "magnetic_order": "none"}, "notes_on_the_results": {"notes": ["The basins leave out 6% of the cell, where the density is under 0.001 electrons per bohr³."]}, "run_times": {"this_property": ["Our DFT code, r²SCAN+rVV10 single point with Bader charges (48 atoms, 90 k-points): 26 s on 16 vCPUs (AMD EPYC)."]}}